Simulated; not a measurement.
{"formula": "SnF3", "space_group": "Fm-3m", "property": "Seebeck coefficient against doping and temperature", "of": {"carriers": "electrons"}, "method": {"name": "Boltzmann equation at a constant relaxation time, on HSE06's bands with spin–orbit coupling, as our own script fitted them to its levels and r²SCAN's", "program": "The DFT code and BoltzTraP2 26.3.1"}, "notes": ["BoltzTraP2 interpolated the bands from 142 k-points that symmetry leaves distinct, and misses further points near the edges by about 1 meV.", "Each mass is that of one parabolic band with as many electrons and the same conductivity or Seebeck coefficient.", "While one sign of carrier conducts, the coefficient depends on how the relaxation time changes with energy, and not on its length. The second set of values has scattering in proportion to the density of states, which in doped crystals missed measurements by more, nearly always falling short, and sometimes had the wrong sign.", "The highest power factor is sought among the dopings of 10¹⁷ to 10²¹ per cm³ that give the coefficient the carriers' own sign, and leave the Fermi level within 0.5 eV of the gap.", "Doping only moves the Fermi level in the static crystal's bands, which is crude at 10²¹ per cm³. Phonon drag and polarons are left out, and whether the crystal can be so doped or so heated isn't calculated.", "The remaining notes are on the crystal's structure and ground state.", "A real form can lie above another if it is made at high pressure or temperature. DFT can also misrank two forms, as r²SCAN puts rutile above anatase, and hcp Co above bcc.", "The gap of a halide in r²SCAN is typically 25 to 35% too narrow, by our tests."], "caution": "Some of these results are doubtful; see the notes after them.", "structure": {"cell": {"a": 8.703}, "sites": [["Sn", "4a", 0, 0, 0], ["Sn", "4b", 0.5, 0.5, 0.5], ["F", "24e", 0.2273, 0, 0]], "relaxed_in": "r²SCAN", "starting_structure": "a calculated one from the Materials Project"}, "values": {"net_doping_per_cm3": [1e+18, 1e+19, 1e+20, 1e+21], "seebeck_coefficient_microvolt_per_K": {"300 K": [-525, -328, -147, -39], "600 K": [-616, -418, -226, -76], "900 K": [-669, -471, -276, -107]}, "seebeck_coefficient_with_scattering_by_density_of_states_microvolt_per_K": {"300 K": [-474, -279, -109, -18], "600 K": [-564, -367, -178, -37], "900 K": [-614, -417, -223, -59]}, "conductivity_over_relaxation_time_1e18_per_ohm_m_s": {"300 K": [0.056, 0.55, 5.5, 48], "600 K": [0.053, 0.53, 5.2, 46], "900 K": [0.05, 0.5, 5.0, 44]}, "fermi_level_above_the_conduction_band_bottom_eV": {"300 K": [-0.09, -0.03, 0.05, 0.26], "600 K": [-0.24, -0.12, 0.01, 0.25], "900 K": [-0.41, -0.23, -0.04, 0.23]}, "conductivity_mass_in_electron_masses": {"300 K": [0.51, 0.51, 0.52, 0.59], "600 K": [0.53, 0.53, 0.54, 0.61], "900 K": [0.56, 0.56, 0.57, 0.64]}, "seebeck_mass_in_electron_masses": {"300 K": [1.3, 1.3, 1.3, 1.3], "600 K": [1.3, 1.3, 1.3, 1.3], "900 K": [1.3, 1.3, 1.3, 1.3]}, "highest_power_factor_over_relaxation_time_1e10_W_per_m_K2_s": {"300 K": 12, "600 K": 32, "900 K": 54}, "doping_at_that_power_factor_per_cm3": {"300 K": 1e+20, "600 K": 3e+20, "900 K": 5e+20}, "seebeck_coefficient_at_that_power_factor_microvolt_per_K": {"300 K": -130, "600 K": -139, "900 K": -149}, "gap_of_these_bands_eV": 4.12}, "ground_state": {"method": "r²SCAN", "program": "dft", "energy_above_hull_meV_per_atom": 36, "magnetic_order": "none"}, "notes_on_the_results": {"notes": ["The bands are r²SCAN's, corrected by a fit to HSE06's own levels at 52 k-points. Near the edges the fit misses a point that is left out of it by about 1 meV, on average.", "The bands have a gap of 4.12 eV, against a gap of 3.37 eV in r²SCAN with spin–orbit coupling.", "Within 0.3 eV of their bottom, the conduction bands have minima at L (4 valleys). Valleys with a barrier of under 15 meV between them count as one.", "The remaining notes are on the crystal's structure and ground state.", "The crystal lies 36 meV per atom above another structure of this formula, one built by analogy with a form of SnGeF₆, in space group C2/c."], "on_the_method": {"known_error": "In our only tests with gaps over 1 eV in r²SCAN, on three oxides and TiCoSb, whose gaps reach 2.2 eV, it fell short of all 14 measured coefficients, typically by a third."}}, "run_times": {"this_property": ["r²SCAN+SOC single point with band energies, 2 runs (8 atoms, 4×4×4 k-mesh): 4 s (bands at 4 k-points) and 6 s (bands at 16 k-points) on 4 vCPUs (AMD EPYC).", "r²SCAN+SOC single point with band energies, 2 runs (8 atoms, 4×4×4 k-mesh): 11 s (bands at 77 k-points) and 14 s (bands at 85 k-points) on 16 vCPUs (AMD EPYC).", "Gaussian-process model of a hybrid's correction to the bands, 3 runs: 2 s each on 4 vCPUs (AMD EPYC), summing to 6 s.", "HSE06+SOC single point with band energies, 2 runs (8 atoms, 3×3×3 k-mesh, light settings): 54 s (bands at 20 k-points) and 75 s (bands at 28 k-points) on 16 vCPUs (AMD EPYC).", "BoltzTraP2, band interpolation and Boltzmann transport (8 atoms, 2 bands, 142 irreducible k-points): 6 s on 4 vCPUs (AMD EPYC).", "BoltzTraP2, band interpolation and search for valleys (8 atoms, 2 bands, 142 irreducible k-points): 4 s on 4 vCPUs (AMD EPYC).", "Together these used 43 vCPU-minutes."]}}